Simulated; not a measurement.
{"formula": "ZnSnAs2", "space_group": "R3m", "property": "Seebeck coefficient against doping and temperature", "of": {"carriers": "electrons"}, "method": {"name": "Boltzmann equation at a constant relaxation time, on r²SCAN's bands with spin–orbit coupling and without rVV10", "program": "The DFT code and BoltzTraP2 26.3.1", "known_error": "In our tests on six undoped semimetals at 300 K, it had the wrong sign in four, and missed the measured coefficients by 9 to 177 μV/K. In later tests with the DFT code on ScAs and WSi₂, whose bands overlap by over 1 eV, it had the right signs, and missed their small coefficients by up to 7 μV/K. In our tests on 18 doped crystals with gaps under 1 eV in r²SCAN, it missed 76 measured coefficients by 24 μV/K in the median, and nine in ten by under 100."}, "notes": ["BoltzTraP2 interpolated the bands from 516 k-points that symmetry leaves distinct, and misses further points near the edges by about 2 meV.", "The undoped values hang on the gap, and the coefficient above all on the assumption that electrons and holes have the same relaxation time.", "Each mass is that of one parabolic band with as many electrons and the same conductivity or Seebeck coefficient. Those are of the electrons alone, and count the undoped crystal's own among them.", "The values without an axis are for grains of all orientations side by side.", "While one sign of carrier conducts, the coefficient depends on how the relaxation time changes with energy, and not on its length. The second set of values has scattering in proportion to the density of states, which in doped crystals missed measurements by more, nearly always falling short, and sometimes had the wrong sign.", "The highest power factor is sought among the dopings of 10¹⁷ to 10²¹ per cm³ that give the coefficient the carriers' own sign, and leave the Fermi level within 0.5 eV of the gap.", "Doping only moves the Fermi level in the static crystal's bands, which is crude at 10²¹ per cm³. Phonon drag and polarons are left out, and whether the crystal can be so doped or so heated isn't calculated."], "caution": "Some of these results are doubtful; see the notes after them.", "structure": {"cell": {"a": 4.136, "c": 20.218}, "sites": [["Zn", "3a", 0, 0, 0], ["Sn", "3a", 0, 0, 0.4817], ["As", "3a", 0, 0, 0.355], ["As", "3a", 0, 0, 0.873]], "relaxed_in": "r²SCAN+rVV10", "starting_structure": "a calculated one from the Alexandria database"}, "values": {"net_doping_per_cm3": [1e+18, 1e+19, 1e+20, 1e+21], "seebeck_coefficient_microvolt_per_K": {"300 K": [-101, -195, -95, -24], "600 K": [-97, -124, -149, -48], "900 K": [-93, -104, -153, -71]}, "seebeck_coefficient_with_scattering_by_density_of_states_microvolt_per_K": {"300 K": [-33, -99, -65, -4], "600 K": [-81, -94, -102, -11], "900 K": [-87, -91, -106, -22]}, "seebeck_coefficient_by_axis_microvolt_per_K": {"a": {"300 K": [-71, -180, -94, -25], "600 K": [-64, -95, -146, -50], "900 K": [-61, -74, -143, -74]}, "c": {"300 K": [-183, -228, -97, -21], "600 K": [-186, -196, -154, -43], "900 K": [-177, -180, -174, -65]}}, "conductivity_over_relaxation_time_1e18_per_ohm_m_s": {"300 K": [1.1, 1.7, 14, 100], "600 K": [4.7, 5.1, 14, 100], "900 K": [10, 10, 16, 100]}, "conductivity_over_relaxation_time_by_axis_1e18_per_ohm_m_s": {"a": {"300 K": [1.2, 1.8, 14, 110], "600 K": [5.1, 5.5, 14, 110], "900 K": [11, 11, 17, 100]}, "c": {"300 K": [0.89, 1.6, 14, 100], "600 K": [3.9, 4.4, 14, 98], "900 K": [8.2, 8.7, 16, 95]}}, "undoped_seebeck_coefficient_microvolt_per_K": {"300 K": -82, "600 K": -94, "900 K": -92}, "undoped_seebeck_coefficient_with_scattering_by_density_of_states_microvolt_per_K": {"300 K": -24, "600 K": -79, "900 K": -86}, "undoped_seebeck_coefficient_by_axis_microvolt_per_K": {"a": {"300 K": -50, "600 K": -60, "900 K": -60}, "c": {"300 K": -170, "600 K": -185, "900 K": -177}}, "undoped_conductivity_over_relaxation_time_1e18_per_ohm_m_s": {"300 K": 1.1, "600 K": 4.7, "900 K": 10}, "undoped_conductivity_over_relaxation_time_by_axis_1e18_per_ohm_m_s": {"a": {"300 K": 1.2, "600 K": 5.1, "900 K": 11}, "c": {"300 K": 0.84, "600 K": 3.8, "900 K": 8.2}}, "undoped_carriers_of_each_sign_per_cm3": {"300 K": 4.8e+18, "600 K": 2.3e+19, "900 K": 5.4e+19}, "fermi_level_above_the_conduction_band_bottom_eV": {"300 K": [-0.02, 0.01, 0.11, 0.45], "600 K": [-0.01, 0.0, 0.09, 0.44], "900 K": [-0.01, 0.0, 0.07, 0.42]}, "conductivity_mass_in_electron_masses": {"300 K": [0.22, 0.21, 0.2, 0.27], "600 K": [0.21, 0.21, 0.21, 0.27], "900 K": [0.22, 0.22, 0.22, 0.28]}, "seebeck_mass_in_electron_masses": {"300 K": [0.81, 0.81, 0.73, 0.8], "600 K": [0.75, 0.74, 0.73, 0.81], "900 K": [0.74, 0.74, 0.74, 0.81]}, "highest_power_factor_over_relaxation_time_1e10_W_per_m_K2_s": {"300 K": 13, "600 K": 33, "900 K": 57}, "doping_at_that_power_factor_per_cm3": {"300 K": 6e+19, "600 K": 2e+20, "900 K": 4e+20}, "seebeck_coefficient_at_that_power_factor_microvolt_per_K": {"300 K": -132, "600 K": -121, "900 K": -114}, "gap_of_these_bands_eV": 0.02}, "ground_state": {"method": "r²SCAN+rVV10", "program": "dft", "energy_above_hull_meV_per_atom": 41, "magnetic_order": "none"}, "notes_on_the_results": {"notes": ["The undoped crystal's own electrons and holes change the coefficient by 10 μV/K or more up to 10¹⁹ per cm³ at 300 K, up to 10²⁰ at 600 K and up to 10²⁰ at 900 K, and the second set's often at heavier doping and lower temperature too. Those values hang on the gap, and on giving electrons and holes the same relaxation time. r²SCAN usually makes a gap too narrow. HSE06 gives these bands a gap of 0.04 eV.", "The bands have a gap of 0.02 eV, against a gap or overlap of under 0.05 eV without spin–orbit coupling. A narrow gap or an overlap can change much with the method, and these results with it.", "Within 0.3 eV of their bottom, the conduction bands have minima at a point near k = (0, 0, 0.28) (2 valleys) and at the zone-boundary point k = (0, 0.5, 1) (3 valleys, 0.03 eV higher). Here k is in the reciprocal axes of the conventional cell. Valleys with a barrier of under 15 meV between them count as one.", "If the real crystal has a gap, even HSE06 may leave it too narrow or closed, since the structure was relaxed without one, which can move the bonds that set it.", "The remaining notes are on the crystal's structure and ground state.", "The crystal lies 41 meV per atom above another structure of this formula, a measured one (COD 2310651) in space group I-42d.", "The ground state's bands, in r²SCAN+rVV10, touch or overlap only slightly, and that functional can close a real gap."]}, "run_times": {"this_property": ["r²SCAN single point, 2 runs (4 atoms): 13 s (108 k-points) and 29 s (2,048 k-points) on 4 vCPUs (Intel Xeon).", "r²SCAN single point with band energies, 3 runs (4 atoms, 500 k-points): from 11 s (bands at 15 k-points) to 19 s (bands at 213 k-points) on 4 vCPUs (Intel Xeon), summing to 41 s.", "r²SCAN single point with band energies (4 atoms, 500 k-points, bands at 739 k-points): 11 s on 16 vCPUs (Intel Xeon).", "r²SCAN+SOC single point with band energies, 4 runs (4 atoms, 500 k-points): from 7 s (bands at 48 k-points) to 16 s (bands at 166 k-points) on 16 vCPUs, summing to 47 s.", "BoltzTraP2, band interpolation and Boltzmann transport (4 atoms, 10 bands, 516 irreducible k-points): 31 s on 4 vCPUs (AMD EPYC).", "BoltzTraP2, band interpolation and search for valleys (4 atoms, 10 bands, 516 irreducible k-points): 28 s on 4 vCPUs (AMD EPYC).", "Together these used 25 vCPU-minutes."]}}